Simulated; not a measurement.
{"formula": "Mg2Ni3Zn", "space_group": "R-3m", "property": "Bader charges", "method": {"name": "r²SCAN, with Bader's analysis of the density", "program": "our DFT code", "known_error": "In our tests on over 100 crystals, our DFT code's and VASP's mean charges of an element differed by 0.01 e in the median, and by about 0.3 e at most, in perchlorates, where our DFT code's match a calculation with all the electrons."}, "notes": ["A Bader charge is not an oxidation state: in a salt it's usually smaller, and in an alloy it also counts how the atoms share the space.", "Our own script averages the atoms' charges, and gives any maximum of the density on a bond between two like atoms of a non-metal or metalloid to those atoms.", "Electrons between the atoms, as in an electride, count as an atom's unless the density has a maximum there."], "values": {"mean_charges_e": {"Mg": 1.58, "Ni": -0.93, "Zn": -0.36}, "mean_basin_volumes_Å3": {"Mg": 5.9, "Ni": 17.8, "Zn": 15.7}}, "structure": {"cell": {"a": 4.91, "c": 11.592}, "sites": [["Mg", "6c", 0, 0, 0.3767], ["Ni", "9d", 0.5, 0, 0.5], ["Zn", "3a", 0, 0, 0]], "relaxed_in": "r²SCAN", "starting_structure": "a calculated one from the Alexandria database"}, "ground_state": {"method": "r²SCAN", "program": "our DFT code", "energy_above_hull_meV_per_atom": 5, "magnetic_order": "none"}, "run_times": {"this_property": ["Our DFT code, r²SCAN single point with Bader charges (6 atoms, 11×11×11 k-mesh): 20 s on 4 vCPUs (AMD EPYC)."]}}